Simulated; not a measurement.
{"formula": "Cu2InBS4", "space_group": "I-4", "property": "pair of antisites", "of": {"defect": "B and In on each other's sites", "charge": 0}, "method": {"name": "r²SCAN supercell, relaxed in a fixed cell", "program": "dft", "known_error": "It wasn't checked against measurement; in our tests larger cells changed it by up to 0.52 eV, and may change it by more where the two atoms aren't neighbours or leave their sites."}, "notes": ["Two nearby atoms of unlike elements, from among B, Cu and In, were exchanged in a supercell of 64 atoms that repeats every 10.4 Å, and all atoms were relaxed in the fixed cell.", "Only the neutral defect was calculated, though in a crystal with a gap a charged one may cost less.", "An element's sites are numbered in the order in which the structure lists them.", "The remaining notes are on the crystal's structure and ground state.", "r²SCAN puts Cu's and Ag's filled d levels too high, so such a compound's gap is typically 0.6 to 1.1 eV too narrow, and can close."], "structure": {"cell": {"a": 5.22, "c": 10.256}, "sites": [["Cu", "2a", 0, 0, 0], ["Cu", "2c", 0, 0.5, 0.25], ["In", "2b", 0, 0, 0.5], ["B", "2d", 0, 0.5, 0.75], ["S", "8g", 0.2027, 0.2654, 0.8564]], "relaxed_in": "r²SCAN", "starting_structure": "a calculated one, made by putting other elements into a structure from the Materials Project or the Crystallography Open Database and relaxing it with the learned potential PET-OMat"}, "values": {"energy_to_exchange_two_nearby_atoms_eV": 0.93}, "ground_state": {"method": "r²SCAN", "program": "dft", "energy_above_hull_meV_per_atom": 27, "magnetic_order": "none"}, "notes_on_the_results": {"notes": ["The cheapest pair is B–In (3.66 Å), whose exchange takes 0.93 eV.", "The mean distance to the atoms that were nearest to each site goes from 1.95 to 2.44 Å with In on B's site (4 S) and from 2.47 to 2.00 Å with B on In's site (4 S). The distances that shorten by 0.4 Å or more, to under 3.6 Å, are 2 B–S from 2.47 to 1.96 Å, 2 B–S from 2.47 to 2.05 Å, 1 S–S from 4.06 to 3.10 Å, 2 S–S from 3.95 to 3.28 Å and 3 S–S from 4.06 to 3.32 Å. One S atom moves by 0.7 Å.", "The crystal's gap in r²SCAN is 1.56 eV, and the swap leaves no level deep in it, and no free electrons or holes.", "A learned potential (PET-OMat) gave DFT its first guesses, and found no other low minimum by pushing the atoms around this pair, leaving aside any in which it goes back. Also relaxed: Cu2–In (3.66 Å), 0.06 eV higher; Cu1–In (3.69 Å), 0.24 eV higher; B–Cu1 (3.66 Å), 0.84 eV higher. A further pair was relaxed only with that potential, which puts B–Cu2 (3.69 Å) higher, though it can misrank them."]}, "run_times": {"this_property": ["The learned potential PET-OMat, relaxations of a supercell with an antisite pair (64 atoms, 5 defect positions): 47 s on 16 vCPUs (AMD EPYC).", "r²SCAN relaxation in a fixed cell, 5 runs (64 atoms, 9 k-points): from 25 s (4 steps) to 37 s (5 steps) on 16 vCPUs (AMD EPYC), summing to 2.5 min.", "r²SCAN single point, 10 runs (64 atoms): from 30 s (16 k-points) to 47 s (9 k-points, spin-polarised) on 16 vCPUs (AMD EPYC), summing to 6.5 min.", "r²SCAN single point, 2 runs (8 atoms): 5 s (128 k-points) and 6 s (72 k-points) on 4 vCPUs.", "Together these used 2.6 vCPU-hours.", "Its runs, timed or not, include those on the perfect crystal."]}}